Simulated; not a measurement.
{"formula": "Ti2Mn2CoIrSi2", "space_group": "P-4m2", "property": "surface energy and band edges", "of": {"face": "(0 0 1)", "terminations": ["MnIr, with TiSi at 1.49 Å beneath it as cut", "TiSi, with MnCo at 1.41 Å beneath it as cut"]}, "method": {"name": "r²SCAN on a slab, with HSE06 for the band edges that are marked so", "program": "dft", "known_error": "We haven't tested such a face's values against measurement."}, "notes": ["The slab has no spin, so any moment that Mn or Co would take up at the face is left out.", "The surface stress is rough: in our test on one face of a metal, it went from 0.8 to 1.9 N/m with the mesh and the thickness.", "The slab's two sides differ, so its energy and stress are their means, and any pair of numbers is in the order of the terminations.", "The slab is bare and stoichiometric. A learned potential (PET-OMat) chose its cut and starting positions, from which r²SCAN relaxed it, with its middle held. A reconstruction may have been missed.", "The values leave out spin–orbit coupling.", "The remaining notes are on the crystal's structure and ground state.", "r²SCAN puts the magnetic metals Cr, Fe and Co too low in energy beside many of their compounds, so one that has been made can seem unstable, most of all where that element is among its competing phases.", "In an intermetallic compound, boride, carbide or silicide of a transition metal, the gap in r²SCAN can be too wide as well as too narrow."], "caution": "Some of these results are doubtful; see the notes after them.", "structure": {"cell": {"a": 4.088, "c": 5.794}, "sites": [["Ti", "2g", 0, 0.5, 0.2406], ["Mn", "1a", 0, 0, 0], ["Mn", "1c", 0.5, 0.5, 0.5], ["Co", "1b", 0.5, 0.5, 0], ["Ir", "1d", 0, 0, 0.5], ["Si", "2g", 0, 0.5, 0.7555]], "relaxed_in": "r²SCAN", "starting_structure": "a calculated one from the Open Quantum Materials Database", "slab": {"atoms": 32, "thickness_A": 23.2, "surface_cell": {"a": 4.09, "b": 4.09, "gamma": 90.0}}}, "values": {"mean_surface_energy_J_per_m2": 3.17, "ionisation_energy_eV": null, "electron_affinity_eV": null, "mean_tensile_surface_stress_averaged_over_directions_N_per_m": 4.5, "outer_atoms_move_out_from_slab_middle_A": [{"Mn": -0.13, "Ir": -0.14}, {"Ti": 0.08, "Si": -0.08}]}, "ground_state": {"method": "r²SCAN", "program": "dft", "energy_above_hull_meV_per_atom": 94, "magnetic_order": "none"}, "notes_on_the_results": {"notes": ["Once relaxed, the slab seems to have an electric field inside, which tilts its levels from one face to the other. So its levels are unreliable, and aren't given as values.", "The slab has no gap, because its faces have states of their own or charge passes between them. Moments or a larger reconstruction could open a gap and lower the energy.", "The cut breaks 12.0 Ir–Si (2.52 Å), 12.0 Mn–Si (2.52 Å), 12.0 Ti–Ir (2.54 Å), 12.0 Ti–Mn (2.54 Å) and 12.0 Ti–Si (2.98 Å) bonds per nm², besides 6.0 Mn–Co (2.90 Å) and 6.0 Mn–Ir (2.90 Å) contacts, for the two new faces together."]}, "run_times": {"this_property": ["The learned potential PET-OMat, first guess at the structure, which DFT may not use (8 atoms): 8 s on 4 vCPUs (AMD EPYC).", "The learned potential PET-OMat, screening and relaxations of candidate slabs, 3 runs (at most 128 atoms): from 24 s (1 face) to 5.4 min (13 faces) on 16 vCPUs (AMD EPYC), summing to 6.4 min.", "r²SCAN single point, 14 runs (cell with vacuum): from 17 s (32 atoms, 49 k-points) to 2.8 min (32 atoms, 196 k-points) on 16 vCPUs, summing to 22 min.", "r²SCAN single point, 9 runs: from 19 s (8 atoms, 294 k-points) to 2.4 min (8 atoms, 2,240 k-points) on 4 vCPUs (Intel Xeon), summing to 10 min.", "r²SCAN relaxation in a fixed cell, 9 runs (cell with vacuum): from 26 s (32 atoms, 24 k-points, 6 steps) to 5.3 min (48 atoms, 54 k-points, 5 steps) on 16 vCPUs, summing to 14 min.", "HSE06 single point with band energies (8 atoms, 245 k-points, bands at 3 k-points): 28 s on 16 vCPUs (Intel Xeon).", "r²SCAN single point with band energies (8 atoms, 245 k-points, bands at 1 k-point): 11 s on 4 vCPUs (Intel Xeon).", "HSE06 single point, 3 runs (cell with vacuum): from 47 s (24 atoms, 25 k-points) to 4.5 min (32 atoms, 15 k-points) on 16 vCPUs, summing to 8.3 min.", "Together these used 14 vCPU-hours.", "These runs were for 4 cuts of its faces together."]}}